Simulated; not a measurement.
{"formula": "Y2Zr2O5Se2", "space_group": "I4/mmm", "property": "electric field gradients and quadrupole couplings", "method": {"name": "r²SCAN", "program": "dft", "known_error": "In our tests on 74 crystals, 83 quadrupole couplings of various elements lay typically 10% from the measured ones, and within 25% four times in five, though small ones can be far off."}, "notes": ["The gradients are for atoms at rest. Vzz is the tensor's principal value of largest size. A coupling is the size of eQVzz/h, for the isotope's tabulated quadrupole moment Q (Stone, IAEA, INDC(NDS)-0833, 2021). A site's number counts its element's sites in the structure's order.", "The remaining notes are on the crystal's structure and ground state.", "The gap in r²SCAN is typically 20 to 30% too narrow, by our tests."], "structure": {"cell": {"a": 3.957, "c": 24.482}, "sites": [["Y", "4e", 0, 0, 0.3334], ["Zr", "4e", 0, 0, 0.08], ["O", "2a", 0, 0, 0], ["O", "8g", 0, 0.5, 0.1044], ["Se", "4e", 0, 0, 0.2069]], "relaxed_in": "r²SCAN", "starting_structure": "a calculated one from the Alexandria database"}, "values": {"sites": {"Y": {"Vzz_1e21_V_per_m2": 2.91, "asymmetry": 0.0}, "Zr": {"Vzz_1e21_V_per_m2": 5.06, "asymmetry": 0.0, "isotope": "91Zr", "quadrupole_coupling_size_MHz": 21.5, "highest_NQR_line_MHz": 6.46}, "O1": {"Vzz_1e21_V_per_m2": -0.026, "asymmetry": 0.0, "Vzz_axis": "along c (towards a neighbouring Zr)", "isotope": "17O", "quadrupole_coupling_size_MHz": 0.016, "highest_NQR_line_MHz": 0.005}, "O2": {"Vzz_1e21_V_per_m2": -0.65, "asymmetry": 0.08, "Vzz_axis": "along c", "isotope": "17O", "quadrupole_coupling_size_MHz": 0.399, "highest_NQR_line_MHz": 0.12}, "Se": {"Vzz_1e21_V_per_m2": -0.25, "asymmetry": 0.0}}}, "ground_state": {"method": "r²SCAN", "program": "dft", "energy_above_hull_meV_per_atom": 43, "magnetic_order": "none"}, "notes_on_the_results": {"notes": ["By Löwdin's projections, O1's p orbital along the axis of Vzz holds 1.59 electrons, and the two across it 1.69 each on average; O2's p orbital along the axis of Vzz holds 1.70 electrons, and the two across it 1.66 each on average. These counts move charge from anions to cations, so they compare only between sites with like neighbours, and to about 0.03 electron. In our tests an imbalance of under 0.2 electron followed the gradient poorly."]}, "run_times": {"this_property": ["r²SCAN single point with electric field gradients (11 atoms, 200 k-points): 9 s on 4 vCPUs (AMD EPYC).", "r²SCAN single point (11 atoms, 200 k-points): 17 s on 4 vCPUs (AMD EPYC).", "Together these used 1.7 vCPU-minutes."]}}